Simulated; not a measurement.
{"formula": "K2LiLuBi2", "space_group": "Ibam", "property": "electric field gradients and quadrupole couplings", "method": {"name": "r²SCAN+rVV10", "program": "dft", "known_error": "In our tests on 74 crystals, 83 quadrupole couplings of various elements lay typically 10% from the measured ones, and within 25% four times in five, though small ones can be far off."}, "notes": ["The gradients are for atoms at rest. Vzz is the tensor's principal value of largest size. A coupling is the size of eQVzz/h, for the isotope's tabulated quadrupole moment Q (Stone, IAEA, INDC(NDS)-0833, 2021, and for Bi arXiv:2503.19488). The gradients are calculated with harder PAW data than usual, which can change the gradients at elements other than Bi by about a tenth.", "Spin–orbit coupling is left out, which can move the gradients at and beside Lu and Bi. In our tests it moved some heavy elements' by next to nothing, and Bi's in Bi₂Se₃ by over half.", "The remaining notes are on the crystal's structure and ground state.", "Without spin–orbit coupling, the gap in r²SCAN+rVV10 of a compound of Pb, Bi or Po can be far wider than the real one, as it is in PbTe and Bi₂Te₃.", "With spin–orbit coupling a gap in r²SCAN+rVV10 is usually too narrow, so it needn't be nearer the real one than the gap without."], "caution": "Some of these results are doubtful; see the notes after them.", "values": {"sites": {"K": {"Vzz_1e21_V_per_m2": -0.31, "asymmetry": 0.52, "isotope": "39K", "quadrupole_coupling_size_MHz": 0.448, "highest_NQR_line_MHz": 0.234}, "Li": {"Vzz_1e21_V_per_m2": 0.052, "asymmetry": 0.96, "isotope": "7Li", "quadrupole_coupling_size_MHz": 0.05, "highest_NQR_line_MHz": 0.029}, "Lu": {"Vzz_1e21_V_per_m2": -8.91, "asymmetry": 1.0, "isotope": "175Lu", "quadrupole_coupling_size_MHz": 752, "highest_NQR_line_MHz": 144}, "Bi": {"Vzz_1e21_V_per_m2": 23.1, "asymmetry": 0.07, "Vzz_axis": "at 89° to its shortest bond (to Lu)", "isotope": "209Bi", "quadrupole_coupling_size_MHz": 236, "highest_NQR_line_MHz": 39.3}}}, "structure": {"cell": {"a": 7.133, "b": 16.26, "c": 7.211}, "sites": [["K", "8j", 0.2218, 0.1761, 0], ["Li", "4a", 0, 0, 0.25], ["Lu", "4b", 0.5, 0, 0.25], ["Bi", "8j", 0.2463, 0.3986, 0]], "relaxed_in": "r²SCAN+rVV10", "starting_structure": "a guess, made by putting other elements into another crystal's structure, and relaxing or resizing it with learned potentials"}, "ground_state": {"method": "r²SCAN+rVV10", "program": "dft", "energy_above_hull_meV_per_atom": 9, "magnetic_order": "none"}, "notes_on_the_results": {"notes": ["Among the atoms of Bi, Vzz lies along 2 different directions.", "By Löwdin's projections, Bi's p orbital along the axis of Vzz holds 1.44 electrons, and the two across it 1.47 each on average. These counts move charge from anions to cations, so they compare only between sites with like neighbours, and to about 0.03 electron. In our tests an imbalance of under 0.2 electron followed the gradient poorly.", "Where the asymmetry is near 1, Vzz's sign and axis say little.", "The remaining notes are on the crystal's structure and ground state.", "The crystal lies 9 meV per atom above another structure of this formula, one from our own calculations in space group P-4m2."]}, "run_times": {"this_property": ["r²SCAN+rVV10 single point with electric field gradients (12 atoms, 120 k-points, 800 eV cutoff): 2.2 min on 4 vCPUs (Intel Xeon).", "r²SCAN+rVV10 single point (12 atoms, 120 k-points): 51 s on 4 vCPUs (Intel Xeon).", "Together these used 12 vCPU-minutes."]}}